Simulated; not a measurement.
{"formula": "Y4AgAl", "space_group": "P4/mmm", "property": "Bader charges", "method": {"name": "r²SCAN, with Bader's analysis of the density", "program": "our DFT code", "known_error": "In our tests on over 100 crystals, our DFT code's and VASP's mean charges of an element differed by 0.01 e in the median, and by about 0.3 e at most, in perchlorates, where our DFT code's match a calculation with all the electrons."}, "notes": ["A Bader charge is not an oxidation state: in a salt it's usually smaller, and in an alloy it also counts how the atoms share the space.", "Our own script averages the atoms' charges, and gives any maximum of the density on a bond between two like atoms of a non-metal or metalloid to those atoms.", "Electrons between the atoms, as in an electride, count as an atom's unless the density has a maximum there.", "The remaining notes are on the crystal's structure and ground state.", "r²SCAN can give a metal moments that are too large, or that the real one lacks, and can choose the wrong order."], "caution": "The crystal's structure or ground state is in some doubt; see the notes after the results.", "values": {"mean_charges_e": {"Y": 0.98, "Ag": -1.75, "Al": -1.78}, "mean_basin_volumes_Å3": {"Y": 22.7, "Ag": 33.0, "Al": 34.2}, "electrons_outside_the_atoms_per_formula_unit": 0.4}, "structure": {"cell": {"a": 3.651, "c": 12.145}, "sites": [["Y", "2g", 0, 0, 0.3523], ["Y", "2h", 0.5, 0.5, 0.1483], ["Ag", "1a", 0, 0, 0], ["Al", "1d", 0.5, 0.5, 0.5]], "relaxed_in": "r²SCAN", "starting_structure": "a calculated one from the Alexandria database"}, "ground_state": {"method": "r²SCAN", "program": "our DFT code", "energy_above_hull_meV_per_atom": 36, "magnetic_order": "antiferromagnetic", "kind_of_order_is_decided_in_this_method": false}, "notes_on_the_results": {"notes": ["The density has maxima away from the nuclei, whose 0.40 electrons per formula unit belong to no atom.", "The basins leave out 2% of the cell, where the density is under 0.001 electrons per bohr³ or belongs to no atom.", "The remaining notes are on the crystal's structure and ground state.", "The magnetic order is undecided, since the lowest states are too close to rank with confidence."]}, "run_times": {"this_property": ["Our DFT code, r²SCAN single point with Bader charges (12 atoms, 288 k-points, spin-polarised): 36 s on 16 vCPUs (AMD EPYC)."]}}